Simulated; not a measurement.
{"formula": "Ca3CoC4", "space_group": "C2/m", "property": "magnetic moments under pressure", "method": {"name": "r²SCAN, from cells of slightly less and more volume with the shape and atoms relaxed, at 0 K", "program": "dft", "known_error": "In our tests of r²SCAN on three strongly magnetic metals, the net moment's fall with pressure was within 12% of the measured one in two of them, but three times too small in YFe₂, and in 29 crystals whose d ln m/d ln V was 1 or more, another meta-GGA found no magnetic order in half, and typically differed by a factor of two in the rest."}, "notes": ["The remaining notes are on the crystal's structure and ground state.", "r²SCAN puts the magnetic metals Cr, Fe and Co too low in energy beside many of their compounds, so one that has been made can seem unstable, most of all where that element is among its competing phases.", "r²SCAN can give a metal moments that are too large, or that the real one lacks, and can choose the wrong order."], "structure": {"cell": {"a": 15.151, "b": 3.585, "c": 4.651, "beta": 103.85}, "sites": [["Ca", "2a", 0, 0, 0], ["Ca", "4i", 0.1704, 0, 0.7094], ["Co", "2d", 0, 0.5, 0.5], ["C", "4i", 0.3438, 0, 0.8262], ["C", "4i", 0.4051, 0, 0.6716]], "relaxed_in": "r²SCAN", "starting_structure": "a calculated one from the Alexandria database"}, "values": {"log_moment_slope_with_log_volume": 1.28, "hydrostatic_bulk_modulus_GPa": 70.9}, "ground_state": {"method": "r²SCAN", "program": "dft", "energy_above_hull_meV_per_atom": 84, "magnetic_order": "antiferromagnetic"}, "notes_on_the_results": {"notes": ["With 2% less and more volume (steps of 0.02 in ln V), and the shape and atoms relaxed, in the same magnetic order, the pressure changes by +1.50 and −1.34 GPa, which is a bulk modulus of 70.9 GPa. Each 1% of volume changes a by 0.22%, b by 0.45% and c by 0.34%, and the angles too.", "The integral of the spin density's size, which is 0.13 μB per atom, changes by −2.56% when squeezed and by +2.58% when stretched, so d ln m/d ln V is 1.28."]}, "run_times": {"this_property": ["r²SCAN relaxation in a fixed cell, 7 runs (16 atoms, 432 k-points, spin-polarised): from 64 s to 2.1 min (both of those: 4 steps) on 16 vCPUs (Intel Xeon), summing to 11 min."]}}